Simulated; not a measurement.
{"formula": "Sn4GeS6", "space_group": "Cc", "property": "effective masses", "method": {"name": "r²SCAN+rVV10 without spin–orbit coupling or phonons, as the bare bands' conductivity masses, averaged over each edge's carriers at 300 K", "program": "The DFT code and BoltzTraP2 26.3.1", "known_error": "In our tests against HSE06 with spin–orbit coupling, r²SCAN's mean masses were 8% off for the electrons of 12 semiconductors and 13% off for the holes of nine, which were mostly too light."}, "notes": ["A carrier's mass is the harmonic mean over directions.", "The distance to the next band is the least at one k-point, among the states within 0.1 eV of the edge.", "Spin–orbit coupling on its heavy atoms can change the masses markedly.", "Coordinates of k are in the reciprocal axes of the conventional cell.", "The remaining notes are on the crystal's structure and ground state.", "The gap in r²SCAN+rVV10 is typically 20 to 30% too narrow, by our tests."], "values": {"electron_mass_mₑ": 0.88, "electron_masses_by_direction_mₑ": {"along a": 0.52, "along b": 1.2, "normal to the ab plane": 1.6}, "electron_density_of_states_mass_mₑ": 1.4, "effective_density_of_conduction_states_at_300_K_per_cm3": 4.1e+19, "conduction_bottom_at": "near k = (0.25, 0, −0.49)", "distance_to_the_next_conduction_band_eV": 0.0, "hole_mass_mₑ": 1.8, "hole_masses_by_direction_mₑ": {"along a": 0.83, "along b": 4.5, "normal to the ab plane": 5.0}, "hole_density_of_states_mass_mₑ": 4.2, "effective_density_of_valence_states_at_300_K_per_cm3": 2.1e+20, "valence_top_at": "zone-boundary point k = (0.5, 0.5, −0.5)", "distance_to_the_next_valence_band_eV": 0.13}, "structure": {"cell": {"a": 16.322, "b": 6.923, "c": 13.354, "beta": 125.59}, "sites": [["Sn", "4a", 0, 0.043, 0], ["Sn", "4a", 0.0267, 0.4002, 0.2954], ["Sn", "4a", 0.1804, 0.1948, 0.8034], ["Sn", "4a", 0.3247, 0.3132, 0.1936], ["Ge", "4a", 0.2692, 0.2077, 0.5893], ["S", "4a", 0.0296, 0.223, 0.845], ["S", "4a", 0.1093, 0.2663, 0.5205], ["S", "4a", 0.1441, 0.1423, 0.2146], ["S", "4a", 0.3124, 0.4559, 0.5287], ["S", "4a", 0.3078, 0.0609, 0.0319], ["S", "4a", 0.3632, 0.1766, 0.7916]], "relaxed_in": "r²SCAN+rVV10", "starting_structure": "a calculated one from the Alexandria database"}, "ground_state": {"method": "r²SCAN+rVV10", "program": "dft", "energy_above_hull_meV_per_atom": 110, "magnetic_order": "none"}, "run_times": {"this_property": ["r²SCAN+rVV10 single point with band energies, 7 runs (22 atoms, 24 k-points): from 13 s (bands at 1 k-point) to 89 s (bands at 320 k-points) on 16 vCPUs (AMD EPYC), summing to 6.0 min.", "BoltzTraP2, band interpolation and Boltzmann transport (22 atoms, 5 bands, 702 irreducible k-points): 21 s on 4 vCPUs (AMD EPYC).", "Together these used 97 vCPU-minutes."]}}